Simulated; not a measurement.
{"formula": "Ag4Bi2O5", "space_group": "Pnna", "property": "relaxed structure and formation energy", "method": {"name": "r²SCAN", "program": "dft", "known_error": "On oxides and halides in our tests, it missed measured formation enthalpies by 0.07 eV per atom and volumes by 1% on average. Its competing phases and elements may have used any of our builds. Put on one zero, their energies agreed within 0.13 meV per atom in nine of ten, but about one magnetic run in fifty ended in another state."}, "notes": ["A learned potential took the relaxation's first steps, and DFT finished it. No distortion of lower symmetry was looked for, except any that an order of spins or orbitals brings, so the crystal may be unstable against one.", "The values with spin–orbit coupling rest on a further run, with no atom moved. All the others leave it out. In our tests on four compounds of Pb, formation energies lay 0.12 eV per atom below measured enthalpies on average without the coupling, and 0.03 below with it.", "The hull is built from a list of measured and predicted phases of these elements, in the same method. Most of those were relaxed by a learned potential and then loosely by DFT, which in a few left the potential's cell as it was.", "In our tests the cohesive energies of 22 transition metals missed by 0.4 eV per atom on average, and a compound carries its elements' errors in proportion.", "Without spin–orbit coupling, which lowers free atoms of Tl, Pb, Bi and Po, the cohesive energy is too high.", "A label such as Ag1 counts that element's sites, in the structure's order.", "The formation energy is relative to fcc Ag, rhombohedral Bi and O₂ molecules.", "Our list of phases has no other structure of this formula, so none was compared.", "r²SCAN puts Cu's and Ag's filled d levels too high, so such a compound's gap is typically 0.8 to 1.5 eV too narrow, and can close."], "structure": {"cell": {"a": 14.286, "b": 5.836, "c": 8.73}, "sites": [["Ag", "4c", 0.25, 0, 0.0632], ["Ag", "4d", 0.748, 0.25, 0.25], ["Ag", "8e", 0.0795, 0.511, 0.6427], ["Bi", "8e", 0.1114, 0.5039, 0.0845], ["O", "4c", 0.25, 0, 0.563], ["O", "8e", 0.0444, 0.0536, 0.6271], ["O", "8e", 0.115, 0.6359, 0.4185]], "relaxed_in": "r²SCAN", "before_relaxation": {"source": "a measured one from the Crystallography Open Database", "space_group": "Pnna", "cell": {"a": 14.283, "b": 5.692, "c": 8.777}, "sites": [["Ag", "4c", 0.25, 0, 0.0677], ["Ag", "4d", 0.7477, 0.25, 0.25], ["Ag", "8e", 0.0752, 0.5063, 0.6369], ["Bi", "8e", 0.1103, 0.5027, 0.0849], ["O", "4c", 0.25, 0, 0.5644], ["O", "8e", 0.0451, 0.0356, 0.6271], ["O", "8e", 0.113, 0.6308, 0.4123]]}}, "values": {"formation_energy_eV_per_atom": -0.671, "energy_above_hull_meV_per_atom": 6, "cohesive_energy_eV_per_atom": 3.42, "band_gap_eV": 2.03, "gap_is_direct": false, "least_direct_gap_eV": 2.1, "density_g_per_cm3": 8.48, "volume_Å3_per_atom": 16.54, "magnetic_order": "none", "formation_energy_with_spin_orbit_eV_per_atom": -0.598, "band_gap_with_spin_orbit_eV": 1.94, "least_direct_gap_with_spin_orbit_eV": 1.98, "dimensions_of_bonding": 3, "is_polar": false, "nearest_neighbours_Å": {"Ag–O": 2.09, "Bi–O": 2.1}, "neighbours": {"Ag1": "2 O at 2.09 Å (171° apart) and 4 Ag (2 at 3.03 and 2 at 3.10 Å)", "Ag2": "2 O at 2.19 Å (179° apart) and 8 Ag at 2.92 to 3.10 Å", "Ag3": "4 O (2 at 2.11 to 2.15 and 2 at 2.72 to 2.96 Å, the nearest two 170° apart) and 3 Ag (1 at 2.98, 1 at 3.00 and 1 at 3.03 Å) [AgO₄, with angles of 62 to 170°; 1 more O at 3.21 Å]", "Bi": "5 O (4 at 2.10 to 2.36 and 1 at 3.02 Å)", "O1": "2 Ag at 2.19 Å and 2 Bi at 2.36 Å", "O2": "2 Ag at 2.11 and 2.72 Å and 2 Bi at 2.11 and 2.28 Å", "O3": "3 Ag (1 at 2.09, 1 at 2.15 and 1 at 2.96 Å) and 2 Bi at 2.10 and 3.02 Å"}, "shortest_distances_of_other_pairs_Å": {"Ag–Bi": 3.49, "Bi–Bi": 3.51}, "lowest_mixture_of_other_formulas": [{"formula": "Ag5BiO4", "space_group": "P2_1/c", "share_of_atoms": 0.727, "formation_energy_eV_per_atom": -0.448, "structure_is_from": "the Materials Project"}, {"formula": "Bi2O3", "space_group": "P2_1/c", "share_of_atoms": 0.273, "formation_energy_eV_per_atom": -1.284, "structure_is_from": "the Materials Project"}], "energy_above_that_mixture_meV_per_atom": 6}, "measured": ["Measured at an unlisted temperature: a = 14.283 Å, b = 5.692 Å and c = 8.777 Å (Jansen and Deibele, Zeitschrift für anorganische und allgemeine Chemie, 1996; COD 1509869). The relaxed volume is 2.0% larger. In the measured cell, the relaxed fractional coordinates put every atom within 0.11 Å of its measured place.", "Measured: volume 16.22 Å³/atom (diffraction)."], "notes_on_the_results": {"notes": ["Through its 2 O, Ag1 shares corners with 4 Ag (Ag–O–Ag 91 to 140°) and 4 Bi. Through its 2 O, Ag2 shares corners with 2 Ag (Ag–O–Ag 84°) and 4 Bi. Through its 4 O, Ag3 shares edges with 2 Ag and 2 Bi, and corners with 2 Ag (Ag–O–Ag 91 to 140°) and 4 Bi. Through its 5 O, Bi shares edges with 2 Ag and 2 Bi, and corners with 8 Ag and 1 Bi (Bi–O–Bi 114°).", "The relaxed crystal is itself among the listed phases, one from the Materials Project, and the Materials Project or the COD lists a sample in its space group.", "No moments survive from a start with parallel spins.", "The band gap is indirect, from the zone-boundary point k = (0, 0.5, 0.5) to a point near k = (0.5, 0.36, 0.5). At their nearest, the two edges' k-points lie 0.27 Å⁻¹ apart. The least direct gap lies at a point near k = (0.22, 0.4, 0.5). Here k is in the reciprocal axes of the conventional cell."]}, "run_times": {"relaxation_and_ground_state": ["The learned potential PET-MAD, first guess at the structure, which DFT may not use (44 atoms): 28 s on 4 vCPUs (Intel Xeon).", "r²SCAN single point, 2 runs (44 atoms): 22 s (12 k-points, spin-polarised) and 23 s (60 k-points) on 16 vCPUs (AMD EPYC).", "r²SCAN single point (44 atoms, 12 k-points): 25 s on 4 vCPUs (AMD EPYC).", "r²SCAN relaxation (44 atoms, 12 k-points, 7 steps): 24 s on 16 vCPUs (AMD EPYC).", "r²SCAN single point with band energies, 3 runs (44 atoms, 12 k-points): from 26 s (bands at 27 k-points) to 64 s (bands at 93 k-points) on 16 vCPUs (AMD EPYC), summing to 2.4 min.", "r²SCAN+SOC single point with band energies (44 atoms, 12 k-points, bands at 16 k-points): 85 s on 16 vCPUs (AMD EPYC).", "Together these used 83 vCPU-minutes."]}}